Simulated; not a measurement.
{"formula": "Ba2YGaS5", "space_group": "P-1", "property": "Seebeck coefficient against doping and temperature", "of": {"carriers": "electrons"}, "method": {"name": "Boltzmann equation at a constant relaxation time, on r²SCAN's bands with spin–orbit coupling and without rVV10", "program": "The DFT code and BoltzTraP2 26.3.1", "known_error": "In our only tests with gaps over 1 eV in r²SCAN, on three oxides and TiCoSb, whose gaps reach 2.2 eV, it fell short of all 14 measured coefficients, typically by a third. Our checks add no k-points between the lines that a note describes, so a value can occasionally be off by several times what they show, above all where many bands cross near an edge, as in a supercell."}, "notes": ["Each mass is that of one parabolic band with as many electrons and the same conductivity or Seebeck coefficient.", "The values without an axis are for grains of all orientations side by side. In so low a symmetry the axes are the conductivity's principal ones, which are found anew at each doping and temperature.", "While one sign of carrier conducts, the coefficient depends on how the relaxation time changes with energy, and not on its length. The second set of values has scattering in proportion to the density of states, which in doped crystals missed measurements by more, nearly always falling short, and sometimes had the wrong sign.", "The highest power factor is sought among the dopings of 10¹⁷ to 10²¹ per cm³ that give the coefficient the carriers' own sign, and leave the Fermi level within 0.5 eV of the gap.", "Doping only moves the Fermi level in the static crystal's bands, which is crude at 10²¹ per cm³. Phonon drag and polarons are left out, and whether the crystal can be so doped or so heated isn't calculated.", "The remaining notes are on the crystal's structure and ground state.", "The gap in r²SCAN+rVV10 is typically 20 to 30% too narrow, by our tests."], "structure": {"cell": {"a": 7.045, "b": 8.379, "c": 9.061, "alpha": 103.61, "beta": 103.15, "gamma": 107.5}, "sites": [["Ba", "2i", 0.1306, 0.4755, 0.2878], ["Ba", "2i", 0.1659, 0.9916, 0.2967], ["Y", "2i", 0.4964, 0.2293, 0.9976], ["Ga", "2i", 0.3047, 0.3712, 0.6876], ["S", "2i", -0.0052, 0.2429, 0.4949], ["S", "2i", 0.209, 0.9119, 0.9469], ["S", "2i", 0.2153, 0.4079, 0.9239], ["S", "2i", 0.4819, 0.6478, 0.6893], ["S", "2i", 0.4876, 0.1892, 0.6866]], "relaxed_in": "r²SCAN+rVV10", "starting_structure": "a guess, made by putting other elements into another crystal's structure, and relaxing or resizing it with learned potentials"}, "values": {"net_doping_per_cm3": [1e+18, 1e+19, 1e+20, 1e+21], "seebeck_coefficient_microvolt_per_K": {"300 K": [-440, -246, -88, -17], "600 K": [-531, -334, -153, -33], "900 K": [-583, -386, -197, -48]}, "seebeck_coefficient_with_scattering_by_density_of_states_microvolt_per_K": {"300 K": [-393, -203, -57, -11], "600 K": [-480, -284, -108, -21], "900 K": [-531, -334, -149, -28]}, "seebeck_coefficient_by_axis_microvolt_per_K": {"best conducting": {"300 K": [-440, -247, -90, -19], "600 K": [-534, -337, -157, -37], "900 K": [-589, -391, -203, -54]}, "second": {"300 K": [-440, -247, -89, -17], "600 K": [-533, -336, -156, -33], "900 K": [-586, -389, -200, -45]}, "third": {"300 K": [-436, -242, -81, 9], "600 K": [-516, -319, -131, 16], "900 K": [-553, -355, -160, 14]}}, "conductivity_over_relaxation_time_1e18_per_ohm_m_s": {"300 K": [0.047, 0.47, 4.5, 33], "600 K": [0.045, 0.45, 4.4, 32], "900 K": [0.043, 0.43, 4.1, 31]}, "conductivity_over_relaxation_time_by_axis_1e18_per_ohm_m_s": {"best conducting": {"300 K": [0.076, 0.76, 7.4, 61], "600 K": [0.074, 0.74, 7.2, 60], "900 K": [0.071, 0.71, 7.0, 59]}, "second": {"300 K": [0.043, 0.43, 4.2, 33], "600 K": [0.042, 0.42, 4.0, 32], "900 K": [0.04, 0.4, 3.9, 31]}, "third": {"300 K": [0.022, 0.22, 2.0, 4.5], "600 K": [0.02, 0.2, 1.8, 4.5], "900 K": [0.017, 0.17, 1.5, 4.4]}}, "fermi_level_above_the_conduction_band_bottom_eV": {"300 K": [-0.07, 0.0, 0.11, 0.47], "600 K": [-0.19, -0.07, 0.09, 0.47], "900 K": [-0.33, -0.15, 0.05, 0.47]}, "conductivity_mass_in_electron_masses": {"300 K": [0.6, 0.6, 0.62, 0.86], "600 K": [0.62, 0.63, 0.65, 0.88], "900 K": [0.66, 0.66, 0.68, 0.9]}, "seebeck_mass_in_electron_masses": {"300 K": [0.66, 0.66, 0.67, 0.56], "600 K": [0.67, 0.67, 0.68, 0.55], "900 K": [0.67, 0.67, 0.67, 0.53]}, "highest_power_factor_over_relaxation_time_1e10_W_per_m_K2_s": {"300 K": 3.8, "600 K": 10, "900 K": 17}, "doping_at_that_power_factor_per_cm3": {"300 K": 5e+19, "600 K": 1e+20, "900 K": 2e+20}, "seebeck_coefficient_at_that_power_factor_microvolt_per_K": {"300 K": -130, "600 K": -140, "900 K": -151}, "gap_of_these_bands_eV": 2.42}, "ground_state": {"method": "r²SCAN+rVV10", "program": "dft", "energy_above_hull_meV_per_atom": 0, "magnetic_order": "none"}, "notes_on_the_results": {"notes": ["The bands have a gap of 2.42 eV, against a gap of 2.43 eV without spin–orbit coupling.", "Within 0.3 eV of their bottom, the conduction bands have minima at the zone-boundary point k = (0.5, 0, −0.5) (one valley). Here k is in the reciprocal axes of the conventional cell. Valleys with a barrier of under 15 meV between them count as one. Where two bands cross, the interpolation can make the crossing look like a valley.", "The sums count the calculated bands' states within 1.2 eV of the band edges, with BoltzTraP2's limit on the Fermi function's argument (fd._FD_XMAX) set to 60. For the second set, our script finds the mean squared velocity at each energy in bins of 0.005 meV, on up to eight randomly shifted k-meshes.", "BoltzTraP2 interpolated the bands from 940 k-points that symmetry leaves distinct, and misses further points near the edges by about 1 meV. The crystal's lattice planes lie up to 8.3 Å apart, so each k-point near a band edge was put on a line of 12 across the zone, at right angles to those planes. As a check, the sums were repeated with lines of half as many, and with a Fourier series that is smoother from one line to the next, each time with other random shifts. That changes the given tables of Seebeck coefficients and conductivities by 1% or less, with a coefficient's size taken as at least 86 μV/K and at most 500."]}, "run_times": {"this_property": ["r²SCAN single point, 2 runs (18 atoms): 9 s (36 k-points) and 15 s (96 k-points) on 16 vCPUs (AMD EPYC).", "r²SCAN single point with band energies, 3 runs (18 atoms, 36 k-points): from 9 s (bands at 14 k-points) to 18 s (bands at 93 k-points) on 16 vCPUs (AMD EPYC), summing to 36 s.", "r²SCAN+SOC single point with band energies, 3 runs (18 atoms, 36 k-points): from 45 s (bands at 50 k-points) to 3.9 min (bands at 177 k-points) on 16 vCPUs (Intel Xeon), summing to 6.3 min.", "r²SCAN+SOC single point with band energies, 3 runs (18 atoms, 36 k-points): from 2.9 min (bands at 223 k-points) to 3.6 min (bands at 222 k-points) on 16 vCPUs (Intel Xeon), summing to 9.4 min.", "BoltzTraP2, band interpolation and Boltzmann transport, 3 runs (18 atoms, 15 bands): from 14 s (628 irreducible k-points) to 19 s (940 irreducible k-points) on 4 vCPUs (AMD EPYC), summing to 51 s.", "BoltzTraP2, band interpolation and search for valleys (18 atoms, 15 bands, 278 irreducible k-points): 3 s on 4 vCPUs (AMD EPYC).", "Together these used 4.5 vCPU-hours."]}}